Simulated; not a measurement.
{"step": "NH2* → NH* + H*", "face": "C54-TiSi₂(131)", "about": "Part of a network of reactions for the thermal atomic layer deposition of TiSi2 on itself. The slab was cut from the crystal at rev-vdW-DF2's lattice (a = 4.805, b = 8.267, c = 8.541 Å), and is 7.5 Å thick, with its lowest 50% of atoms held and Si and Ti outermost. In rev-vdW-DF2 its surface energy is 10% above that of the lowest face that was tried, (111), at chemical potentials midway between those of the film's equilibria with its two neighbouring solids. In rev-vdW-DF2's tests of this slab with Cl, CO and an adatom, a finer k-mesh than the energies' moved an energy of adsorption by up to 0.01 eV (0.8%), a wider cell (where the site was the same) by 0.008 eV (0.5%), and more held layers by 0.01 eV (0.7%), where the percentages are of those energies' mean size. By rev-vdW-DF2's static energies this ending would take up more Si even at the film's Si-poor limit, so a lone fragment here binds to a face that would probably be partly covered. The film is taken to be this form of the crystal, though it may grow in another, or be amorphous.", "method": "Plane-wave PAW DFT in our DFT code. rev-vdW-DF2 made the structures and vibrations, from starts that learned potentials proposed, and r²SCAN+rVV10, optB88-vdW and RPBE are single points on those structures. optB88-vdW is close kin to rev-vdW-DF2, so their agreement shows little, and RPBE has no dispersion, so it binds large fragments too weakly. A star marks what is adsorbed. Each fragment is alone in its cell on a clean face, where a film that grows is crowded and rough. Energies are electronic, with no zero-point energy unless they say so. The slab is Ti24Si48, with its lowest 36 atoms held, in a cell of 1.11 nm² by 22.5 Å, with a dipole correction. Its k-mesh is 2×2 shifted for structures and 3×3 shifted for energies, which are extrapolated from a Gaussian smearing of 0.2 eV. Each energy had a search for lower electronic states. rev-vdW-DF2's also tested for a magnet, and the other methods have spin only where it found one. Wavenumbers are with the slab held still, so by the reduced mass the stretch of a bond to one of its atoms is too low, by up to about half where that atom is much the lighter. Reactants and products are each at their lowest found, and apart, from runs that aren't among those timed here. Atoms count as bonded within 1.22 times the sum of their covalent radii plus 0.1 Å, and hollows of different stacking aren't told apart.", "search": "The learned potential PET-MAD began 18 scans and 40 guesses with the bonds half made, and refined the lowest, which it also tried at 24 other places. Another learned potential climbed from 32 copies of the lowest tops. DFT tried 3 of the lowest paths, and a lower one may exist. Moves between sites and conformers are taken to be faster than the step. One calculator jumped between all these structures, which is the likely cause of any warning on its trajectory's energy.", "known_errors": ["Against 15 barriers of small molecules on Ru, Rh, Ir and NiAl, derived from measurements (three are those of functionals that match molecular beams, one of them RPBE), the mean absolute error was 0.41 eV (46% of the mean size) in rev-vdW-DF2, 0.50 (55%) in r²SCAN+rVV10, 0.35 (39%) in optB88-vdW and 0.16 (18%) in RPBE. On average rev-vdW-DF2 put the 7 from the gas 0.56 eV (77%) too low, the 5 splittings on the surface 0.29 eV (31%) too low and the 3 recombinations 0.28 eV (22%) too high. In rev-vdW-DF2, 29 differences between them of over 0.2 eV (0.87 on average) were 58% off, and 86% had the right sign. So rev-vdW-DF2 missed our pass mark (0.2 eV and 25%, with differences under 50% off and 85% right in sign). RPBE met it. Trends between faces are barely tested. No measured case had a halogen, a precursor or a large ligand, or was on Mo or a silicide.", "A random 162 steps were searched again on PET-MAD alone, about three times as hard and from another seed. In rev-vdW-DF2 its top was over 0.1 eV lower (about 14% of a typical barrier) in 24, and that much higher in 11. Only 10 of the lower ones were converged saddles that lead to the products, and those were at most 0.5 eV lower.", "As a test of the program alone, VASP made r²SCAN+rVV10 single points on the same structures for 1099 steps of smaller fragments without spin. Its barriers differed from our DFT code's by a mean 0.004 eV (0.6% of their mean size), and by at most 0.03."], "outcome": "The top is a saddle that was converged on DFT's forces, with a negative curvature along its mode. DFT relaxations from its two sides gave the structures before and after it. Those could stop at 0.05 eV/Å, so either may be a shelf and no true minimum.", "top_above_the_reactants_eV": {"rev-vdW-DF2": 1.07, "r²SCAN+rVV10": 1.16, "optB88-vdW": 1.13, "RPBE": 1.21, "range": "0.14 eV, 12% of their mean size (0.09 eV without RPBE)"}, "reaction_energy_eV": {"rev-vdW-DF2": -0.39, "r²SCAN+rVV10": -0.41, "optB88-vdW": -0.4, "RPBE": -0.25, "range": "0.16 eV, 44% of their mean size (0.02 eV without RPBE)", "signs": "agree"}, "rates": {"about": "By transition-state theory, at kT/h over the highest in free energy of the top and the two sides, with no tunnelling, diffusion or count of equivalent paths. Where two fragments meet, a constant is per site, and is to be multiplied by both coverages. The adsorbate's atoms vibrate harmonically on a rigid slab, with imaginary modes and those under 50 cm⁻¹ raised to that, which understates the entropy of what is loosely bound.", "°C": [200, 300, 400], "forward": {"rev-vdW-DF2_zero_point_change_to_the_top_eV": -0.18, "rev-vdW-DF2_prefactor_over_the_top_at_300_°C_per_s": "7.8e+12", "log10_rate_constant_per_s": {"rev-vdW-DF2": [3.3, 5.1, 6.3], "r²SCAN+rVV10": [2.4, 4.3, 5.6], "optB88-vdW": [2.7, 4.5, 5.8], "RPBE": [1.9, 3.9, 5.3], "range": [1.4, 1.2, 1.0], "range_without_RPBE": [0.9, 0.8, 0.7]}}, "backward": {"rev-vdW-DF2_zero_point_change_to_the_top_eV": -0.03, "rev-vdW-DF2_prefactor_over_the_top_at_300_°C_per_s": "1.1e+13", "log10_rate_constant_per_s": {"rev-vdW-DF2": [-2.4, 0.4, 2.3], "r²SCAN+rVV10": [-3.4, -0.5, 1.6], "optB88-vdW": [-3.1, -0.2, 1.8], "RPBE": [-2.3, 0.4, 2.4], "range": [1.1, 0.9, 0.8], "range_without_RPBE": [1.0, 0.9, 0.7]}}}, "in_rev-vdW-DF2": {"apart": {"NH2*": "N to 1 Si and 1 Ti", "H*": "H to 2 Ti", "NH*": "N to 1 Si and 2 Ti"}, "along_the_path": {"before": {"eV_against_the_top_on_the_structures_mesh": -0.56, "parting_N1–H2_Å": 1.03, "bonded": "N to 1 Si and 1 Ti"}, "top": {"eV_against_the_top_on_the_structures_mesh": 0.0, "parting_N1–H2_Å": 1.41, "bonded": "N to 1 Si and 2 Ti; H to 1 Ti"}, "after": {"eV_against_the_top_on_the_structures_mesh": -1.38, "parting_N1–H2_Å": 2.74, "bonded": "N to 1 Si and 2 Ti; H to 1 Si and 1 Ti"}}, "at_the_top": {"bonds_to_the_slab_Å": {"N1–Si(s)": [1.85], "N1–Ti(s)": [2.19, 2.21], "H2–Ti(s)": [1.82]}, "own_bonds_Å": {"N1–H3": 1.02}, "bader_charge_e": -1.12, "bader_charges_e": {"N1": -1.53, "H2": 0.02, "H3": 0.39}, "work_function_eV": {"clean": 4.38, "with_it": 4.05}, "d_band_centre_of_the_bonded_atoms_when_clean_eV": 1.09, "largest_move_of_a_slab_atom_Å": 0.17, "wavenumbers_cm-1": "1310i 293 319 500 563 718 964 1603 3380", "structure_Å": "N1 0.00 0.00 1.02; H2 -0.74 -1.20 1.07; H3 0.23 -0.04 2.02; Ti(s) -0.22 -1.40 -0.67; Ti(s) -1.17 1.52 -0.04; Si(s) 1.38 0.52 -0.10"}}, "run_times": ["a search for a fragment's poses with the learned potential PET-MAD (75 atoms): 142 s on 16 vCPUs (Intel Xeon).", "a search for a step's saddles with the learned potential PET-MAD (75 atoms): 272 s on 16 vCPUs (AMD EPYC).", "rev-vdW-DF2 search for a saddle and its ends in our DFT code, with the learned potential PET-MAD choosing the steps (75 atoms): 994 s on 16 vCPUs (Intel Xeon).", "rev-vdW-DF2 relaxation of a slab in our DFT code (72 atoms): 31 s on 16 vCPUs (AMD EPYC).", "rev-vdW-DF2 single point on a slab in our DFT code, with a search for lower electronic states, 3 runs (72 to 75 atoms): 17 to 233 s each on 16 vCPUs (AMD EPYC, Intel Xeon).", "r²SCAN+rVV10 single point on a slab in our DFT code, with a search for lower electronic states, 2 runs (72 to 75 atoms): 96 to 97 s each on 16 vCPUs (AMD EPYC).", "optB88-vdW single point on a slab in our DFT code, with a search for lower electronic states, 2 runs (72 to 75 atoms): 41 to 201 s each on 16 vCPUs (AMD EPYC, Intel Xeon).", "RPBE single point on a slab in our DFT code, with a search for lower electronic states, 2 runs (72 to 75 atoms): 23 to 38 s each on 16 vCPUs (AMD EPYC, Intel Xeon).", "searches for saddles and their ends with a learned potential, and not DFT (75 atoms): 11 s on one shared H100.", "rev-vdW-DF2 force constants of an adsorbate by finite differences in our DFT code (75 atoms): 414 s on 16 vCPUs (AMD EPYC)."]}